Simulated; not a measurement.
{"formula": "RhTi3Te6", "space_group": "R-3", "property": "orbital make-up of the electronic states", "method": {"name": "r²SCAN, with Löwdin's projections of the states", "program": "our DFT code", "known_error": "In our tests on 61 crystals, our DFT code and VASP agreed within 0.05 eV on a centre and 1 point on a share nine times in ten, but another choice of orbitals often changes a share by 10 to 60% of itself, and typically moves a centre by 0.1 eV, or by 0.3 for an early metal's d and 0.7 for a metal's p."}, "notes": ["Our DFT code projects the states on free atoms' orbitals, made orthogonal by Löwdin's method, and our own script averages over energy, so counts and shares are approximate.", "A shell's centre is the mean energy of the middle 80% of its filled states, over all its element's atoms, and its marks are the means around their 10% and 90% points. Its count includes its share of the bonds, so a formally empty shell has one too.", "Energies are from the Fermi level, and states are counted down to −12 eV, or −17 for Ti 3d, Te 5s and Te 5p. A shell may have gaps between its marks, so its centre is a mean and needn't be a level. Weight in a distant band can pull a mark far out, and the centre too.", "Densities of states are of both spins, and are converged to about 5%, except beside narrow peaks and in dips. Those at the Fermi level are averaged over about 0.1 eV, so beside a steep edge they take in its tail.", "The rest of the states lies in shells that aren't named, such as most elements' outer s, or in no orbital, as between the atoms. Most metals' empty p shells aren't projected on, so their neighbours' counts and shares take in part of that weight.", "These states are calculated without spin–orbit coupling, which would split Te 5p."], "values": {"filled_shells": {"Rh 4d": {"electrons_per_atom": 8.4, "centre_eV": -2.71, "lower_mark_eV": -4.8, "upper_mark_eV": -0.8}, "Ti 3d": {"electrons_per_atom": 2.9, "centre_eV": -2.25, "lower_mark_eV": -5.8, "upper_mark_eV": -0.3}, "Te 5s": {"electrons_per_atom": 1.8, "centre_eV": -11.76, "lower_mark_eV": -12.6, "upper_mark_eV": -9.2}, "Te 5p": {"electrons_per_atom": 4.3, "centre_eV": -3.46, "lower_mark_eV": -5.4, "upper_mark_eV": -1.4}}, "states_at_the_fermi_level_per_eV_per_atom": 0.55, "mean_states_per_eV_per_atom_in_ranges_from_the_fermi_level": {"−1.5 to 0 eV": 0.51, "−0.3 to 0 eV": 0.57, "0 to 0.3 eV": 0.44, "0 to 1.5 eV": 1.16}, "shares_at_the_fermi_level_percent": {"Ti 3d": 59, "Te 5p": 20, "Rh 4d": 15, "Te 5s": 2, "the rest": 4}, "states_at_the_fermi_level_per_eV_per_atom_of_its_element": {"Rh 4d": 0.82, "Ti 3d": 1.09, "Te 5s": 0.02, "Te 5p": 0.18}}, "structure": {"cell": {"a": 6.648, "c": 19.169}, "sites": [["Rh", "3a", 0, 0, 0], ["Ti", "3b", 0, 0, 0.5], ["Ti", "6c", 0, 0, 0.1654], ["Te", "18f", 0.0002, 0.3387, 0.9206]], "relaxed_in": "r²SCAN", "starting_structure": "a calculated one from the Open Quantum Materials Database"}, "ground_state": {"method": "r²SCAN", "program": "our DFT code", "energy_above_hull_meV_per_atom": 37, "magnetic_order": "none"}, "notes_on_the_results": {"notes": ["Within 1.5 eV of the Fermi level the density of states, per eV and atom and averaged over about 0.1 eV, is highest (2.04) at +1.30 eV. Within 1.5 eV of the Fermi level it is lowest (0.26) at −0.65 eV."]}, "run_times": {"this_property": ["Our DFT code, r²SCAN single point with density of states (10 atoms, 7×7×7 k-mesh, 12×12×12 k-mesh for the density of states): 34 s on 16 vCPUs (AMD EPYC)."]}}